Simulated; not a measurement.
{"formula": "Pb2AuI7", "space_group": "P-1", "property": "electronic permittivity and Born charges", "method": {"name": "HSE06 perturbation theory, with the ions held, on the structure from r²SCAN+rVV10", "program": "dft", "known_error": "In our tests of HSE06 on 19 crystals without moments, the electronic permittivity was typically 2% from the measured one, and at worst 35% too low."}, "notes": ["The structure's stability wasn't tested in HSE06.", "The values leave out spin–orbit coupling.", "The remaining notes are on the crystal's structure and ground state.", "With spin–orbit coupling a gap in r²SCAN+rVV10 is usually too narrow, so it needn't be nearer the real one than the gap without."], "caution": "Some of these results are doubtful; see the notes after them.", "structure": {"cell": {"a": 4.53, "b": 7.454, "c": 12.251, "alpha": 76.01, "beta": 84.22, "gamma": 73.19}, "sites": [["Pb", "2i", 0.3413, 0.2267, 0.6415], ["Au", "1a", 0, 0, 0], ["I", "1b", 0, 0, 0.5], ["I", "2i", 0.0197, 0.8997, 0.8045], ["I", "2i", 0.2367, 0.2904, 0.9049], ["I", "2i", 0.3007, 0.4634, 0.3629]], "relaxed_in": "r²SCAN+rVV10", "starting_structure": "a calculated one from the Open Quantum Materials Database"}, "values": {"electronic_permittivity": null, "refractive_index": null, "principal_refractive_indices": null, "birefringence": null, "reflectance_below_the_gap": null, "electronic_polarisability_Å3_per_formula_unit": null, "electronic_permittivity_tensor": null, "born_charges_e": null}, "ground_state": {"method": "r²SCAN+rVV10", "program": "dft", "energy_above_hull_meV_per_atom": 0, "magnetic_order": "none"}, "notes_on_the_results": {"notes": ["Those differ slightly, which adds to the error of any difference between the runs, and can by itself fail a check.", "The numbers that follow are only as calculated, and are too unsure to count as results. The response to a field didn't converge with the k-points of our usual mesh, and no finer one was run.", "Electronic permittivity ε∞, with the ions held: principal values of 5.09, 6.38 and 9.02, with a mean of 6.83. Well below the gap and above the vibrations, the mean gives a refractive index of 2.614, and the birefringence is 0.747.", "Born charges in e, as means over directions: Pb +3.93 (principal values +2.96, +3.99 and +4.83), Au +0.87 (principal values +0.44, +0.79 and +1.40), I1 −2.73 (principal values −4.37, −2.45 and −1.35), I2 −0.61, I3 −0.61 (principal values −1.10, −0.59 and −0.14), I4 −1.78 (principal values −2.41, −1.98 and −0.95).", "Where the gap without exact exchange is narrow or closed, as it is here, HSE06's electronic permittivity can be far off.", "The remaining notes are on the crystal's structure and ground state.", "In our tests on compounds of Rh, Ir, Pd, Pt or Au with oxygen or a halogen, so narrow a gap in r²SCAN+rVV10 was typically 45 to 65% narrower than HSE06's, which may itself be too wide."]}, "run_times": {"this_property": ["HSE06 single point (10 atoms, 24 k-points): 22 s on 16 vCPUs (AMD EPYC).", "HSE06 DFPT permittivity and Born charges with their ground state (10 atoms, 24 k-points): 44 min on 32 vCPUs (Intel Xeon).", "r²SCAN DFPT permittivity and Born charges with their ground state (10 atoms, 24 k-points): 2.5 min on 16 vCPUs (Intel Xeon).", "r²SCAN DFPT permittivity and Born charges with their ground state (10 atoms, 64 k-points, 216-point k-mesh for the density and further k-points of its own for the field's response): 4.2 min on 16 vCPUs (AMD EPYC).", "Together these used 25 vCPU-hours."]}}